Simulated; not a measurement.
{"material": "amorphous Sn₆₀Al₂₆In₁₄ oxide", "family": "amorphous oxide semiconductors", "design": {"base": "Sn", "second": "In", "second_percent": 14, "third": "Al", "third_percent": 26, "fourth": null, "fourth_percent": 0}, "nominal_atomic_percent": {"Al": 9.29, "In": 5.0, "O": 64.29, "Sn": 21.43}, "method": "One cell of this glass, which learned potentials quenched from the melt and DFT then relaxed. One cell's values scatter about the glass's. Springs kept the hot anions from pairing. So fast a quench leaves more disorder than a real glass has, and the composition may really crystallise or unmix. VASP then calculated the cells in r²SCAN+rVV10 at one k-point, without spin. A cell counts as relaxed if no force is over 0.15 eV/Å. A learned potential proposes how the ions follow a strain or a field, and directions in which it slides are pinned. That can leave one cell's modulus a fifth too high. The moduli are Voigt's averages, an upper bound. Neighbours are counted within 1.32 times the cation's usual distance to its three nearest anions, and their means are over the cations. The mean bond length averages each kind of bond's median. The formation energy is from the elements' crystals and molecules, whose runs had their own cutoff and k-meshes, with no correction. The electrons' responses are plain r²SCAN's. ε∞ is from our DFT code, by perturbation theory on a 3×3×3 mesh, with the cells as VASP had relaxed them. The ions' part of κ is VASP's, with Born charges from a finite field at one k-point. The spectrum is VASP's, of independent electrons on a 3×3×3 mesh, with the empty bands raised by HSE06's shift. Tauc's line is fitted where α is 30,000 to 200,000 per cm, and no gap is given where it ends well below the cells' lowest transitions. The index is at 633 nm, from our DFT code's ε∞, with that spectrum's dispersion.", "check_against_measurements": {"summary": "Against measurements on dense films and bulk glasses of oxides and oxynitrides, this method's mean error, and its root-mean-square error in a change, were: density 1% low and 5% (45 cases); Young's modulus 18% low and 21% (29 cases); index 1% high and 3% (34 cases); dielectric constant κ 3% low and 37% (76 cases); Tauc gap 13% low and 23% (31 cases, and 1 with no value). Over amorphous materials of all sorts, they were 1% high and 2% for 50 bond lengths, and 1% high and 13% for 53 coordination numbers. No formation energy or thermal conductivity was compared. Those cases had ε∞ from VASP's finite field at one k-point, so the index and κ with our DFT code's ε∞ haven't been compared with measurements.", "properties": {"density": {"bar": "met", "least_change_taken_as_resolved": "12%"}, "Young's modulus": {"bar": "missed, with an error in a change of 21% (23% among films), against a bar of 11% and 64% for predicting no change", "least_change_taken_as_resolved": "26%"}, "refractive index": {"bar": "missed, with an error in a change of 4.1% among films, against a bar of 3.5% and 19% for predicting no change", "least_change_taken_as_resolved": "7%"}, "dielectric constant κ": {"bar": "missed, with an error in a change of 37% (45% among films), against a bar of 15% and 90% for predicting no change", "least_change_taken_as_resolved": "57%"}, "mean bond length": {"bar": "missed, with an error in a change of 2.7% among films, against a bar of 2% and 22% for predicting no change", "least_change_taken_as_resolved": "4%"}, "mean coordination number": {"bar": "missed, with an error in a change of 13% (15% among films), against a bar of 10% and 69% for predicting no change", "least_change_taken_as_resolved": "17%"}}}, "atoms_in_the_cell": {"Al": 9, "In": 5, "O": 63, "Sn": 21}, "density_g_per_cm3": 5.978, "youngs_modulus_gpa": 139.288, "mean_coordination": 5.543, "mean_bond_length_angstrom": 2.02, "formation_energy_ev_per_atom": -2.087, "static_dielectric_constant": 12.389, "refractive_index": 2.037, "bulk_modulus_gpa": 107.73, "shear_modulus_gpa": 54.218, "electronic_dielectric_constant": 3.985, "hse06_gap_between_levels_at_gamma_ev": 2.705, "failures": [], "structure_from_the_learned_potential": {"cubic_cell_side_angstrom": 10.642, "positions_angstrom": {"Al": [[6.194, 10.155, 8.654], [4.762, 5.533, 2.646], [2.515, 4.74, 7.024], [6.979, 4.141, 1.623], [9.413, 9.12, 7.897], [6.522, 2.323, 6.859], [8.564, 1.15, 8.221], [1.545, 7.6, 6.552], [6.401, 1.283, 0.836]], "In": [[9.662, 4.209, 7.136], [9.887, 4.974, 2.624], [3.93, 7.491, 8.43], [5.089, 4.504, 9.334], [0.851, 4.703, 9.841]], "O": [[7.296, 2.851, 0.375], [1.585, 8.485, 1.5], [1.947, 0.495, 6.929], [9.644, 9.652, 4.427], [8.124, 10.033, 9.009], [5.276, 4.566, 0.939], [1.16, 3.86, 3.456], [9.201, 4.01, 4.909], [5.587, 9.677, 5.13], [9.872, 1.578, 9.589], [4.739, 2.039, 0.252], [4.022, 10.025, 1.461], [1.726, 5.873, 5.889], [5.088, 1.48, 5.95], [5.82, 8.418, 8.2], [6.904, 0.768, 7.636], [8.412, 3.342, 2.558], [1.363, 10.395, 3.589], [5.901, 1.355, 2.588], [3.433, 1.364, 3.943], [9.417, 8.531, 1.858], [6.743, 5.835, 9.011], [0.275, 1.666, 5.019], [1.727, 7.128, 8.375], [8.326, 5.725, 6.567], [3.375, 7.681, 10.381], [10.209, 1.536, 2.464], [9.429, 4.583, 9.198], [3.069, 6.086, 2.095], [8.168, 0.613, 1.038], [6.262, 3.658, 5.562], [5.455, 7.128, 2.126], [0.008, 6.544, 10.606], [3.749, 8.778, 3.583], [8.259, 2.709, 7.386], [8.413, 6.485, 3.656], [10.568, 3.862, 0.912], [3.306, 8.16, 6.566], [2.217, 1.867, 1.372], [1.048, 4.113, 7.808], [2.91, 4.449, 10.255], [4.412, 0.006, 8.395], [8.915, 7.484, 8.502], [10.389, 9.38, 9.662], [6.32, 4.795, 3.191], [0.326, 8.819, 7.048], [0.465, 6.515, 3.189], [8.102, 8.858, 6.579], [1.315, 8.306, 4.888], [6.234, 6.836, 5.665], [3.867, 3.897, 3.064], [5.242, 2.856, 8.111], [4.061, 6.02, 4.4], [2.105, 9.981, 9.826], [2.514, 1.804, 9.134], [5.947, 10.561, 10.393], [3.146, 3.321, 6.128], [7.589, 7.909, 0.21], [6.966, 9.248, 3.039], [8.057, 5.555, 1.203], [3.926, 5.478, 7.846], [9.932, 0.308, 7.403], [7.726, 1.12, 4.966]], "Sn": [[3.496, 3.337, 1.112], [4.799, 10.537, 3.339], [4.598, 7.853, 5.129], [2.1, 5.589, 3.881], [7.664, 9.768, 4.864], [7.211, 7.164, 7.442], [9.148, 2.143, 4.123], [0.904, 0.574, 8.751], [1.273, 8.061, 10.143], [4.56, 2.926, 4.677], [3.801, 0.352, 10.32], [8.732, 9.558, 0.23], [7.414, 5.195, 4.87], [3.66, 1.629, 7.404], [8.603, 6.189, 9.998], [7.475, 7.488, 2.195], [0.625, 10.294, 5.578], [3.59, 8.037, 1.682], [0.354, 8.606, 3.125], [1.476, 1.742, 3.228], [9.298, 2.335, 0.791]]}}, "structure_relaxed_by_dft": {"cubic_cell_side_angstrom": 10.624, "positions_angstrom": {"Al": [[6.188, 10.138, 8.638], [4.751, 5.521, 2.641], [2.516, 4.709, 7.013], [6.958, 4.139, 1.618], [9.408, 9.106, 7.898], [6.524, 2.307, 6.826], [8.549, 1.142, 8.195], [1.539, 7.57, 6.559], [6.388, 1.301, 0.831]], "In": [[9.663, 4.191, 7.106], [9.864, 4.969, 2.611], [3.945, 7.455, 8.437], [5.104, 4.465, 9.319], [0.844, 4.709, 9.812]], "O": [[7.275, 2.865, 0.352], [1.573, 8.477, 1.503], [1.956, 0.493, 6.907], [9.622, 9.639, 4.427], [8.11, 10.025, 8.996], [5.265, 4.573, 0.94], [1.161, 3.845, 3.439], [9.19, 4.007, 4.883], [5.575, 9.658, 5.14], [9.861, 1.579, 9.566], [4.729, 2.051, 0.248], [4.022, 10.014, 1.461], [1.713, 5.848, 5.893], [5.087, 1.466, 5.918], [5.821, 8.404, 8.187], [6.898, 0.745, 7.589], [8.387, 3.326, 2.541], [1.36, 10.368, 3.579], [5.887, 1.386, 2.591], [3.43, 1.356, 3.918], [9.388, 8.534, 1.868], [6.724, 5.826, 8.998], [0.274, 1.662, 5.015], [1.712, 7.082, 8.38], [8.328, 5.716, 6.557], [3.369, 7.692, 10.37], [10.197, 1.526, 2.445], [9.41, 4.582, 9.166], [3.055, 6.079, 2.098], [8.146, 0.627, 1.033], [6.258, 3.651, 5.55], [5.441, 7.122, 2.14], [10.62, 6.538, 10.61], [3.735, 8.768, 3.586], [8.252, 2.701, 7.364], [8.389, 6.497, 3.662], [10.549, 3.865, 0.902], [3.299, 8.13, 6.584], [2.216, 1.842, 1.352], [1.054, 4.069, 7.794], [2.896, 4.455, 10.23], [4.405, 10.621, 8.384], [8.9, 7.477, 8.503], [10.361, 9.363, 9.659], [6.307, 4.784, 3.19], [0.34, 8.803, 7.056], [0.459, 6.501, 3.187], [8.102, 8.836, 6.574], [1.324, 8.274, 4.889], [6.219, 6.822, 5.656], [3.857, 3.894, 3.05], [5.248, 2.83, 8.087], [4.048, 6.003, 4.402], [2.093, 9.971, 9.803], [2.514, 1.819, 9.108], [5.944, 10.557, 10.375], [3.155, 3.309, 6.1], [7.554, 7.906, 0.214], [6.936, 9.262, 3.035], [8.039, 5.55, 1.21], [3.927, 5.445, 7.839], [9.922, 0.308, 7.383], [7.705, 1.133, 4.96]], "Sn": [[3.47, 3.34, 1.104], [4.807, 10.518, 3.336], [4.576, 7.841, 5.134], [2.09, 5.573, 3.884], [7.645, 9.761, 4.874], [7.209, 7.147, 7.426], [9.138, 2.137, 4.104], [0.909, 0.59, 8.726], [1.265, 8.048, 10.13], [4.57, 2.914, 4.644], [3.789, 0.358, 10.305], [8.706, 9.547, 0.235], [7.403, 5.19, 4.866], [3.667, 1.616, 7.376], [8.582, 6.176, 9.987], [7.452, 7.492, 2.199], [0.633, 10.27, 5.568], [3.578, 8.029, 1.689], [0.35, 8.584, 3.131], [1.477, 1.729, 3.217], [9.281, 2.34, 0.779]]}}, "run_times": ["r²SCAN response to a field in our DFT code, 4 runs (98 atoms): 25 to 35 s each on one H100."]}